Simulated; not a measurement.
{"formula": "Li4RuH6", "space_group": "R-3c", "property": "infrared spectrum", "method": {"name": "r²SCAN, from the harmonic vibrations at Γ and the Born charges", "program": "dft", "known_error": "In our tests of r²SCAN on 200 measured infrared and Raman lines of 41 crystals, half of the frequencies were within 1.6% and nine in ten within 7%, soft ones worst, but no intensity was compared with a measurement."}, "notes": ["By symmetry, the optical modes are 4A1g + 10Eg, seen in Raman spectra alone; 6A2u + 11Eu, seen in infrared spectra alone; and 5A1u + 6A2g, seen in neither.", "Only a few kinds of bond are examined in naming a mode's motion, so it may also stretch others.", "The lines are at their harmonic, transverse frequencies. Stability away from Γ wasn't calculated. Intensities are areas, averaged over directions and for a mole of the formula as it's written. A relative one has the largest as 100, and is null where symmetry forbids the line. Brackets give the direction of the field that is absorbed. Only the main shares of the kinetic energy are given.", "The remaining notes are on the crystal's structure and ground state.", "The gap in r²SCAN is typically 20 to 30% too narrow, by our tests."], "caution": "Some of these results are doubtful; see the notes after them.", "structure": {"cell": {"a": 8.108, "c": 9.894}, "sites": [["Li", "6a", 0, 0, 0.25], ["Li", "18e", 0.3851, 0, 0.25], ["Ru", "6b", 0, 0, 0], ["H", "36f", 0.0414, 0.1886, 0.3999]], "relaxed_in": "r²SCAN", "starting_structure": "a calculated one from the Materials Project"}, "values": {"infrared_active_lines": 17, "strongest_line_cm-1": 1462, "its_intensity_km_per_mol": 3055, "total_intensity_km_per_mol": 10615, "highest_polar_longitudinal_frequency_cm-1": 1617, "lines": [{"frequency_cm-1": 149, "symmetry": "A1g", "relative_intensity": null, "raman_active": true, "kinetic_energy": "Li 100%"}, {"frequency_cm-1": 155, "symmetry": "Eu (⊥ c)", "relative_intensity": 5, "raman_active": false, "kinetic_energy": "Ru 53%, Li 45%"}, {"frequency_cm-1": 168, "symmetry": "Eg", "relative_intensity": null, "raman_active": true, "kinetic_energy": "Li 93%"}, {"frequency_cm-1": 176, "symmetry": "A1u", "relative_intensity": null, "raman_active": false, "kinetic_energy": "Ru 91%", "motion": "shifts RuH₆ groups"}, {"frequency_cm-1": 177, "symmetry": "Eu (⊥ c)", "relative_intensity": 19, "raman_active": false, "kinetic_energy": "Li 51%, Ru 47%"}, {"frequency_cm-1": 199, "symmetry": "A2u (∥ c)", "relative_intensity": 16, "raman_active": false, "kinetic_energy": "Li 85%"}, {"frequency_cm-1": 214, "symmetry": "A2g", "relative_intensity": null, "raman_active": false, "kinetic_energy": "Li 96%"}, {"frequency_cm-1": 214, "symmetry": "Eg", "relative_intensity": null, "raman_active": true, "kinetic_energy": "Li 99%"}, {"frequency_cm-1": 219, "symmetry": "Eu (⊥ c)", "relative_intensity": 11, "raman_active": false, "kinetic_energy": "Li 89%"}, {"frequency_cm-1": 281, "symmetry": "A1u", "relative_intensity": null, "raman_active": false, "kinetic_energy": "Li 94%"}, {"frequency_cm-1": 326, "symmetry": "Eu (⊥ c)", "relative_intensity": 0, "raman_active": false, "kinetic_energy": "Li 99%"}, {"frequency_cm-1": 370, "symmetry": "A2u (∥ c)", "relative_intensity": 1, "raman_active": false, "kinetic_energy": "Li 99%"}, {"frequency_cm-1": 380, "symmetry": "Eg", "relative_intensity": null, "raman_active": true, "kinetic_energy": "Li 99%"}, {"frequency_cm-1": 401, "symmetry": "Eg", "relative_intensity": null, "raman_active": true, "kinetic_energy": "Li 97%"}, {"frequency_cm-1": 404, "symmetry": "A2g", "relative_intensity": null, "raman_active": false, "kinetic_energy": "H 52%, Li 48%"}, {"frequency_cm-1": 409, "symmetry": "Eu (⊥ c)", "relative_intensity": 19, "raman_active": false, "kinetic_energy": "Li 95%"}, {"frequency_cm-1": 440, "symmetry": "A2g", "relative_intensity": null, "raman_active": false, "kinetic_energy": "Li 55%, H 45%"}, {"frequency_cm-1": 466, "symmetry": "A1g", "relative_intensity": null, "raman_active": true, "kinetic_energy": "H 100%", "motion": "turns RuH₆ groups"}, {"frequency_cm-1": 506, "symmetry": "Eg", "relative_intensity": null, "raman_active": true, "kinetic_energy": "H 97%", "motion": "turns RuH₆ groups"}, {"frequency_cm-1": 514, "symmetry": "Eg", "relative_intensity": null, "raman_active": true, "kinetic_energy": "H 92%", "motion": "turns RuH₆ groups"}, {"frequency_cm-1": 540, "symmetry": "A2u (∥ c)", "relative_intensity": 11, "raman_active": false, "kinetic_energy": "Li 93%"}, {"frequency_cm-1": 545, "symmetry": "A2g", "relative_intensity": null, "raman_active": false, "kinetic_energy": "Li 98%"}, {"frequency_cm-1": 736, "symmetry": "A2u (∥ c)", "relative_intensity": 0, "raman_active": false, "kinetic_energy": "H 99%", "motion": "bends RuH₆ groups"}, {"frequency_cm-1": 759, "symmetry": "A1u", "relative_intensity": null, "raman_active": false, "kinetic_energy": "H 100%", "motion": "bends RuH₆ groups"}, {"frequency_cm-1": 778, "symmetry": "Eu (⊥ c)", "relative_intensity": 0, "raman_active": false, "kinetic_energy": "H 98%", "motion": "bends RuH₆ groups"}, {"frequency_cm-1": 788, "symmetry": "Eu (⊥ c)", "relative_intensity": 0, "raman_active": false, "kinetic_energy": "H 98%", "motion": "bends RuH₆ groups"}, {"frequency_cm-1": 799, "symmetry": "Eg", "relative_intensity": null, "raman_active": true, "kinetic_energy": "H 100%", "motion": "bends RuH₆ groups"}, {"frequency_cm-1": 821, "symmetry": "A2g", "relative_intensity": null, "raman_active": false, "kinetic_energy": "H 97%", "motion": "bends RuH₆ groups"}, {"frequency_cm-1": 829, "symmetry": "Eg", "relative_intensity": null, "raman_active": true, "kinetic_energy": "H 99%", "motion": "bends RuH₆ groups"}, {"frequency_cm-1": 831, "symmetry": "Eu (⊥ c)", "relative_intensity": 0, "raman_active": false, "kinetic_energy": "H 99%", "motion": "bends RuH₆ groups"}, {"frequency_cm-1": 840, "symmetry": "A1g", "relative_intensity": null, "raman_active": true, "kinetic_energy": "H 100%", "motion": "bends RuH₆ groups"}, {"frequency_cm-1": 842, "symmetry": "Eu (⊥ c)", "relative_intensity": 0, "raman_active": false, "kinetic_energy": "H 99%", "motion": "bends RuH₆ groups"}, {"frequency_cm-1": 859, "symmetry": "A2u (∥ c)", "relative_intensity": 0, "raman_active": false, "kinetic_energy": "H 96%", "motion": "bends RuH₆ groups"}, {"frequency_cm-1": 874, "symmetry": "A1u", "relative_intensity": null, "raman_active": false, "kinetic_energy": "H 98%", "motion": "bends RuH₆ groups"}, {"frequency_cm-1": 1462, "symmetry": "A2u (∥ c)", "relative_intensity": 100, "raman_active": false, "kinetic_energy": "H 98%", "motion": "stretches Ru–H antisymmetrically"}, {"frequency_cm-1": 1472, "symmetry": "Eu (⊥ c)", "relative_intensity": 90, "raman_active": false, "kinetic_energy": "H 98%", "motion": "stretches Ru–H antisymmetrically"}, {"frequency_cm-1": 1529, "symmetry": "A1u", "relative_intensity": null, "raman_active": false, "kinetic_energy": "H 98%", "motion": "stretches Ru–H antisymmetrically"}, {"frequency_cm-1": 1531, "symmetry": "Eu (⊥ c)", "relative_intensity": 74, "raman_active": false, "kinetic_energy": "H 98%", "motion": "stretches Ru–H antisymmetrically"}, {"frequency_cm-1": 1822, "symmetry": "Eg", "relative_intensity": null, "raman_active": true, "kinetic_energy": "H 100%", "motion": "stretches Ru–H antisymmetrically"}, {"frequency_cm-1": 1836, "symmetry": "A2g", "relative_intensity": null, "raman_active": false, "kinetic_energy": "H 100%", "motion": "stretches Ru–H symmetrically"}, {"frequency_cm-1": 1837, "symmetry": "Eg", "relative_intensity": null, "raman_active": true, "kinetic_energy": "H 100%", "motion": "stretches Ru–H antisymmetrically"}, {"frequency_cm-1": 1846, "symmetry": "A1g", "relative_intensity": null, "raman_active": true, "kinetic_energy": "H 100%", "motion": "stretches Ru–H symmetrically"}]}, "ground_state": {"method": "r²SCAN", "program": "dft", "energy_above_hull_meV_per_atom": 0, "magnetic_order": "none"}, "notes_on_the_results": {"notes": ["The second strongest line, at 1472 cm⁻¹, is 90% as strong as the strongest, so a small error could make them change places.", "The Born charges, as means over directions and each element's atoms, are 1.05 for Li, −1.86 for Ru and −0.39 for H. A line's dipole needn't follow from the mean Born charges, since their principal values run from 0.69 to 1.36 for Li and from −1.21 to 0.04 for H."]}, "run_times": {"this_property": ["r²SCAN DFPT Γ-point phonons, permittivity and Born charges with their ground state (22 atoms, 108 k-points, further k-points of its own for the field's response): 12 s on 16 vCPUs (AMD EPYC)."]}}